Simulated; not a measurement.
{"formula": "Mg2CoGe2", "space_group": "C2/m", "property": "magnetic ground state among collinear orders", "method": {"name": "r²SCAN", "program": "dft", "known_error": "On metals of V to Ni other than oxides and halides in our tests, it told rightly whether a magnet has a net moment or is an antiferromagnet in 82 of 96, made strong magnets' net moments 14% too large on average, and gave moments to 13 of 22 that have no magnetic order. Its competing phases and elements may have used any of our builds. Put on one zero, their energies agreed within 0.13 meV per atom in nine of ten, but about one magnetic run in fifty ended in another state."}, "notes": ["The moments are spins alone, and a site's is that within a sphere whose radius is about 0.4 of its atom's shortest bond.", "r²SCAN puts the magnetic metals Cr, Fe and Co too low in energy beside many of their compounds, so one that has been made can seem unstable, most of all where that element is among its competing phases.", "Plain r²SCAN's moments in the antiferromagnetic metals that we tested were about right where the measured ones are large, but 1 to 2 μB too high where those are about 2 μB or less. Plain r²SCAN also gives moments, small or large, to many metals that have no magnetic order."], "caution": "Some of these results are doubtful; see the notes after them.", "structure": {"cell": {"a": 9.815, "b": 4.061, "c": 9.539, "beta": 118.43}, "sites": [["Mg", "4i", -0.0012, 0, 0.1699], ["Mg", "4i", 0.1885, 0, 0.6044], ["Co", "4i", 0.2757, 0, 0.1314], ["Ge", "4i", 0.3506, 0, 0.932], ["Ge", "4i", 0.4871, 0, 0.6267]], "relaxed_in": "r²SCAN", "starting_structure": "a calculated one from the Alexandria database"}, "values": {"magnetic_order": "antiferromagnetic", "kind_of_order_is_decided_in_this_method": true, "net_moment_μB_per_formula_unit": 0.0, "site_moments_μB": {"Co": [0.66, -0.66]}, "list_of_orders": [{"order": "the ground state's order (spins opposed in half of the Co–Co pairs at 3.07 Å, none at 4.76 Å and all at 6.27 Å)", "energy_meV_per_magnetic_atom": -5.9}, {"order": "spins opposed in half of the Co–Co pairs at 3.07 Å, none at 4.76 Å and none at 6.27 Å", "energy_meV_per_magnetic_atom": -2.8}, {"order": "spins opposed in half of the Co–Co pairs at 3.07 Å, all at 4.76 Å and none at 6.27 Å (0.5 μB on Co)", "energy_meV_per_magnetic_atom": -2.1}, {"order": "spins opposed in half of the Co–Co pairs at 3.07 Å, all at 4.76 Å and all at 6.27 Å", "energy_meV_per_magnetic_atom": -2.0}, {"order": "parallel spins (0.4 μB on Co)", "energy_meV_per_magnetic_atom": 0}]}, "ground_state": {"method": "r²SCAN", "program": "dft", "energy_above_hull_meV_per_atom": 68}, "notes_on_the_results": {"notes": ["By their coarse meshes of k-points, the list's energies can be several meV off.", "Spins are opposed in half of the Co–Co pairs at 3.08 Å and in all at 4.06 Å. The spins form (110) layers 1.6 to 2.0 Å apart, two up and two down. DFT often gives a metal weak moments that the real one lacks, so this one's may not be real.", "This is the lowest state found from 14 collinear starts. The list's distances and energies, per Co, are from rougher runs with fewer k-points, on the structure relaxed from parallel spins. With the two compared states relaxed and with the full k-points, this state lies 4.9 meV per Co below the state without moments. The list leaves out further states, from +1.2 up."]}}